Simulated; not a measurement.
{"material": "Er₃Si₅ on Cd₂SeTe(110)", "family": "semiconductors under one contact", "design": {"semiconductor": "Cd2SeTe", "face": "(110)", "contact": "Er3Si5"}, "name": "Er₃Si₅ on Cd₂SeTe(110)", "semiconductor": "Cd2SeTe", "semiconductor_face": "(110)", "contact": "Er3Si5", "contact_structure": "AlB₂ type with ordered vacancies", "contact_space_group": "P-62m", "spin": "none, so any magnetic order is left out", "terminating_element": null, "segregated_element": null, "method": "Periodic cells of alternating semiconductor and contact, each with two interfaces and its own orientation of the contact, which takes the strain. The learned potential PET-MAD chose each cell's endings and arrangement. Our DFT code then relaxed all but the semiconductor's middle in r²SCAN (PAW, 480 eV). A barrier joins r²SCAN's Fermi level to the bulk's HSE06 band edges through the electrostatic potential in that middle, with spin–orbit coupling in the valence edge. It and the interface energy are means of the cell's two interfaces. The interface energy is against the bulk semiconductor and the strained contact, whose strain energy is the learned potential's, at the chemical potentials given, which are in the middle of any range that is left free, and against the pure element for any added atoms. That with no reservoir has each cell at the potentials that favour it least, of those that the two crystals allow with the difference between the two mixed elements held as given. A relaxation has settled once its forces are under 0.12 eV/Å and the next step promises under 0.03 eV, or once they are under 0.35 eV/Å and two steps have gained under 0.03 eV.", "check_against_measurements": {"summary": "The calculated electron barriers were compared with 84 published values, for cleanly laid metals and a few silicides on 16 semiconductors, and their difference between two semiconductors under one contact was 0.42 eV off (root mean square), or 0.38 eV without two partly finished cases. Diamond, SiC, GaN and ZnO were then set aside, as their barriers had been 0.6 to 1.2 eV off in separate checks of changing the contact, and on the other eleven it was 0.30 eV off, against 0.58 eV for predicting none, with barriers that were 0.16 eV too low on average, and nearly 0.4 eV on ZnS, ZnTe and CdTe. The difference between two contacts on one III–V crystal was worse than predicting none, and so was that between two nitrides or other such compounds on Si or Ge. On Ge, counting a later comparison, six of the seven contacts that were calculated under 0.35 eV measure 0.49 to 0.60. The ordered alloys, InAs, GaSb, AlSb, AlP, BP, BAs, BeTe, CdSe, the polar faces of CdS, compound contacts on any of these but Si and Ge, hole barriers, interface energies and the effect of changing the face are unchecked.", "properties": {"electron barrier": {"bar": "missed, with an error in a change of 0.42 eV, against a bar of 0.40 and 1.50 for predicting no change, once two partly finished cases are counted", "least_change_taken_as_resolved": "0.45 eV"}}, "failed": {"a barrier's change between two contacts on one III–V crystal": "an error in a change of 0.22 eV, against a bar of 0.40 and 0.17 for predicting no change", "a barrier's change between two nitrides or other such compounds on Si or Ge": "an error in a change of 0.36 eV, against a bar of 0.40 and 0.26 for predicting no change"}}, "known_limit": "Where our DFT code holds a lanthanide's 4f shell in the core, it uses pslibrary's PAW files with an added f projector. That projector was set by agreement with VASP, so a repeat in VASP isn't wholly independent.", "notes": ["the 4f electrons of Er are held in the core, as for a trivalent atom", "every interface is clean and at 0 K; the search lets the outer 3 to 4 Å of each crystal mix, which for a reactive metal can take up most or all of the contact, as that may be only 11 Å thick", "the search is short and can miss the lowest arrangement, and the barriers have no image lowering or band bending", "the k-mesh is shifted to leave out the zone's centre, so states at a band's very edge aren't sampled; a negative barrier means that the Fermi level lies in the band, and its size is rough", "VASP supplied the band edges' small steps from the k-mesh to the true extrema, and the spin–orbit shift", "the learned potential was given Y in place of Er", "the two mixed elements' chemical potentials differ as the energies of formation of CdSe and CdTe do, or as nearly as the contact allows", "Cd₂SeTe is an ordered crystal, which stands for the alloy with equal parts", "a parent compound's calculated gap is 0.2 to 0.4 eV too narrow, so this crystal's is probably narrower than the real alloy's"], "caution": "Some of these results are doubtful; see the notes after them.", "electron_barrier_eV": -0.2, "hole_barrier_eV": 1.3, "hse06_band_gap_eV": 1.1, "interface_energy_J_per_m2": -0.32, "interface_energy_with_no_reservoir_J_per_m2": 0.45, "values_are": "means over the cells", "cells_without_a_result": 0, "barrier_standard_error_eV": 0.22, "barrier_standard_error_is": "from these cells' scatter", "chemical_potentials_against_the_elements_eV": {"Cd": -0.55, "Se": -0.95, "Te": -0.55, "Er": -0.93, "Si": -0.56}, "cells": [{"contact_face": "(11-20)", "contact_strains_percent": [-2.6, -5.8], "area_angstrom2": 85.4, "formula": "Cd31Er30Se20Si40Te15", "electron_barrier_eV": -0.43, "hole_barrier_eV": 1.52, "interface_energy_J_per_m2": -0.61, "rough_electron_barriers_at_the_semiconductors_upper_and_lower_faces_from_the_field_in_its_middle_eV": [-0.75, -0.11], "k_mesh": [4, 2, 1], "largest_force_eV_per_angstrom": 0.04, "relaxation_settled": true, "thickest_mixed_layer_angstrom": 0.5, "contact_atoms": 70, "contact_atoms_over_3.6_angstrom_from_the_semiconductors": 52, "structure_from_the_learned_potential": {"lattice_angstrom": [[4.501, 6.324, 0.0], [-9.002, 6.324, 0.0], [2.403, 0.218, 40.834]], "species": ["Si", "Si", "Si", "Si", "Si", "Si", "Si", "Si", "Si", "Si", "Er", "Er", "Er", "Er", "Er", "Er", "Se", "Se", "Se", "Cd", "Te", "Te", "Cd", "Te", "Cd", "Cd", "Se", "Cd", "Se", "Cd", "Se", "Cd", "Cd", "Te", "Cd", "Te", "Cd", "Te", "Se", "Cd", "Se", "Cd", "Se", "Cd", "Cd", "Te", "Cd", "Te", "Cd", "Te", "Se", "Cd", "Se", "Cd", "Se", "Cd", "Cd", "Te", "Cd", "Te", "Cd", "Te", "Se", "Cd", "Se", "Cd", "Se", "Cd", "Cd", "Cd", "Te", "Te", "Cd", "Te", "Cd", "Cd", "Cd", "Se", "Er", "Se", "Se", "Se", "Se", "Er", "Er", "Er", "Er", "Er", "Si", "Si", "Si", "Si", "Si", "Si", "Si", "Si", "Si", "Si", "Er", "Er", "Er", "Er", "Er", "Er", "Si", "Si", "Si", "Si", "Si", "Si", "Si", "Si", "Si", "Si", "Er", "Er", "Er", "Er", "Er", "Er", "Si", "Si", "Si", "Si", "Si", "Si", "Si", "Si", "Si", "Si", "Er", "Er", "Er", "Er", "Er", "Er"], "cartesian_positions_angstrom": [[-3.61, 3.05, -15.061], [-4.358, 8.358, -14.763], [-1.216, 6.181, -14.689], [-0.474, 0.846, -14.717], [-6.836, 5.283, -14.729], [1.509, 4.213, -14.685], [-5.157, 4.069, -13.716], [-2.166, 2.014, -13.542], [-2.794, 7.287, -13.435], [-5.88, 9.407, -13.374], [-2.502, 4.653, -12.497], [0.467, 2.562, -12.524], [-5.496, 6.66, -12.514], [2.715, 5.727, -12.45], [-3.159, 9.95, -12.361], [-0.233, 7.898, -12.244], [-8.16, 6.277, -11.674], [0.094, 5.134, -11.249], [-4.718, 4.535, -10.72], [-5.827, 9.809, -10.263], [-2.394, 8.067, -9.377], [-2.293, 1.75, -9.409], [4.113, 5.969, -9.064], [-6.893, 7.724, -8.729], [-4.454, 6.225, -8.66], [-0.039, 6.452, -8.752], [-4.471, 4.599, -6.622], [-2.26, 9.498, -6.862], [-4.488, 11.053, -6.737], [2.255, 3.318, -6.678], [-0.043, 4.752, -6.771], [-2.228, 3.123, -6.868], [-4.501, 6.213, -4.5], [-2.25, 7.905, -4.5], [-4.501, 12.537, -4.5], [-6.751, 7.905, -4.5], [0.0, 6.213, -4.5], [2.25, 7.905, -4.5], [-4.501, 4.744, -2.25], [-2.25, 9.598, -2.25], [-4.501, 11.068, -2.25], [2.25, 3.273, -2.25], [0.0, 4.744, -2.25], [-2.25, 3.273, -2.25], [-4.501, 6.213, 0.0], [-2.25, 7.905, 0.0], [-4.501, 12.537, 0.0], [-6.751, 7.905, 0.0], [0.0, 6.213, 0.0], [2.25, 7.905, 0.0], [-4.501, 4.744, 2.25], [-2.25, 9.598, 2.25], [-4.501, 11.068, 2.25], [2.25, 3.273, 2.25], [0.0, 4.744, 2.25], [-2.25, 3.273, 2.25], [-4.501, 6.213, 4.5], [-2.25, 7.905, 4.5], [-4.501, 12.537, 4.5], [-6.751, 7.905, 4.5], [0.0, 6.213, 4.5], [2.25, 7.905, 4.5], [-4.476, 4.711, 6.754], [-2.291, 9.618, 6.726], [-4.54, 11.051, 6.7], [2.242, 3.214, 6.768], [-0.02, 4.713, 6.741], [-2.232, 3.183, 6.855], [-4.58, 6.722, 8.434], [0.065, 6.676, 8.435], [-6.992, 7.906, 9.091], [-2.243, 8.075, 9.11], [-4.579, 12.116, 9.187], [-2.122, 1.562, 9.295], [-5.828, 10.07, 10.635], [-2.958, 10.192, 11.004], [-5.979, 5.8, 12.281], [-4.605, 8.092, 12.23], [-2.42, 1.801, 12.434], [-3.068, 4.509, 12.454], [-0.655, 7.453, 12.934], [0.368, 2.253, 12.903], [2.484, 5.27, 12.966], [-0.209, 4.857, 14.054], [-3.112, 6.916, 14.35], [-6.142, 9.091, 14.384], [-5.085, 3.556, 14.457], [-8.721, 6.18, 14.515], [-5.815, 6.348, 15.329], [-2.374, 1.779, 15.456], [-3.438, 9.672, 15.386], [-2.548, 4.317, 15.658], [-0.734, 3.135, 16.519], [0.94, 6.383, 16.578], [-7.346, 7.573, 16.664], [-1.844, 8.447, 16.645], [-5.097, 10.757, 16.639], [-4.239, 5.359, 16.793], [-6.871, 4.844, 17.724], [-4.593, 8.054, 17.666], [-3.873, 2.793, 17.978], [-1.649, 5.932, 17.96], [-0.82, 0.609, 17.977], [1.518, 3.777, 18.023], [-1.196, 3.283, 18.942], [1.029, 6.443, 18.926], [-4.527, 5.615, 19.23], [-2.194, 8.694, 19.11], [-6.959, 7.315, 19.143], [-4.729, 10.494, 19.148], [-2.781, 4.387, 20.243], [-0.524, 7.53, 20.24], [0.356, 2.18, 20.247], [2.595, 5.358, 20.255], [-2.337, 1.715, 21.239], [-0.095, 4.855, 21.238], [-8.368, 5.94, 21.424], [-6.121, 9.1, 21.426], [-5.311, 3.779, 21.419], [-3.055, 6.953, 21.426], [-5.713, 6.442, 22.35], [-3.479, 9.614, 22.327], [0.049, 2.398, 22.676], [2.284, 5.567, 22.667], [-2.461, 4.169, 22.702], [-0.216, 7.315, 22.661], [-7.242, 7.526, 23.726], [-5.008, 10.685, 23.715], [-4.187, 5.366, 23.722], [-1.934, 8.525, 23.676], [-6.892, 4.835, 24.825], [-4.572, 8.074, 24.847], [-3.843, 2.701, 24.889], [-1.557, 5.944, 24.942], [-0.83, 0.659, 24.876], [1.399, 3.815, 24.896]]}, "structure_relaxed_in_r2scan": {"lattice_angstrom": [[4.501, 6.324, 0.0], [-9.002, 6.324, 0.0], [2.383, 0.258, 40.552]], "species": ["Si", "Si", "Si", "Si", "Si", "Si", "Si", "Si", "Si", "Si", "Er", "Er", "Er", "Er", "Er", "Er", "Se", "Se", "Se", "Cd", "Te", "Te", "Cd", "Te", "Cd", "Cd", "Se", "Cd", "Se", "Cd", "Se", "Cd", "Cd", "Te", "Cd", "Te", "Cd", "Te", "Se", "Cd", "Se", "Cd", "Se", "Cd", "Cd", "Te", "Cd", "Te", "Cd", "Te", "Se", "Cd", "Se", "Cd", "Se", "Cd", "Cd", "Te", "Cd", "Te", "Cd", "Te", "Se", "Cd", "Se", "Cd", "Se", "Cd", "Cd", "Cd", "Te", "Te", "Cd", "Te", "Cd", "Cd", "Cd", "Se", "Er", "Se", "Se", "Se", "Se", "Er", "Er", "Er", "Er", "Er", "Si", "Si", "Si", "Si", "Si", "Si", "Si", "Si", "Si", "Si", "Er", "Er", "Er", "Er", "Er", "Er", "Si", "Si", "Si", "Si", "Si", "Si", "Si", "Si", "Si", "Si", "Er", "Er", "Er", "Er", "Er", "Er", "Si", "Si", "Si", "Si", "Si", "Si", "Si", "Si", "Si", "Si", "Er", "Er", "Er", "Er", "Er", "Er"], "cartesian_positions_angstrom": [[-3.631, 3.038, -15.255], [-4.378, 8.345, -14.629], [-1.243, 6.161, -14.695], [-0.481, 0.825, -14.607], [-6.777, 5.223, -14.641], [1.509, 4.184, -14.562], [-5.072, 3.991, -13.679], [-2.207, 2.029, -13.537], [-2.789, 7.243, -13.362], [-5.871, 9.382, -13.177], [-2.496, 4.63, -12.475], [0.434, 2.519, -12.496], [-5.483, 6.598, -12.484], [2.712, 5.741, -12.439], [-3.117, 9.908, -12.353], [-0.235, 7.83, -12.28], [-8.145, 6.231, -11.68], [0.079, 5.111, -11.268], [-4.663, 4.558, -10.68], [-5.909, 9.814, -10.288], [-2.406, 8.124, -9.375], [-2.304, 1.717, -9.401], [4.072, 5.881, -9.113], [-6.936, 7.716, -8.747], [-4.464, 6.27, -8.67], [-0.087, 6.447, -8.809], [-4.461, 4.621, -6.605], [-2.253, 9.536, -6.879], [-4.487, 11.051, -6.692], [2.263, 3.315, -6.727], [-0.043, 4.768, -6.766], [-2.222, 3.138, -6.904], [-4.501, 6.213, -4.5], [-2.25, 7.905, -4.5], [-4.501, 12.537, -4.5], [-6.751, 7.905, -4.5], [0.0, 6.213, -4.5], [2.25, 7.905, -4.5], [-4.501, 4.744, -2.25], [-2.25, 9.598, -2.25], [-4.501, 11.068, -2.25], [2.25, 3.273, -2.25], [0.0, 4.744, -2.25], [-2.25, 3.273, -2.25], [-4.501, 6.213, 0.0], [-2.25, 7.905, 0.0], [-4.501, 12.537, 0.0], [-6.751, 7.905, 0.0], [0.0, 6.213, 0.0], [2.25, 7.905, 0.0], [-4.501, 4.744, 2.25], [-2.25, 9.598, 2.25], [-4.501, 11.068, 2.25], [2.25, 3.273, 2.25], [0.0, 4.744, 2.25], [-2.25, 3.273, 2.25], [-4.501, 6.213, 4.5], [-2.25, 7.905, 4.5], [-4.501, 12.537, 4.5], [-6.751, 7.905, 4.5], [0.0, 6.213, 4.5], [2.25, 7.905, 4.5], [-4.481, 4.714, 6.755], [-2.299, 9.6, 6.77], [-4.537, 11.047, 6.685], [2.25, 3.211, 6.8], [-0.032, 4.699, 6.731], [-2.244, 3.144, 6.92], [-4.571, 6.712, 8.465], [0.021, 6.643, 8.468], [-6.982, 7.922, 9.127], [-2.252, 8.086, 9.164], [-4.589, 12.087, 9.224], [-2.168, 1.534, 9.347], [-5.802, 10.05, 10.739], [-2.91, 10.307, 11.173], [-5.783, 5.793, 12.455], [-4.529, 8.145, 12.316], [-2.42, 1.755, 12.568], [-3.008, 4.478, 12.49], [-0.643, 7.465, 13.038], [0.352, 2.211, 13.006], [2.501, 5.25, 13.039], [-0.232, 4.839, 14.078], [-3.062, 6.896, 14.44], [-6.151, 9.08, 14.44], [-4.99, 3.538, 14.582], [-8.62, 6.083, 14.535], [-5.809, 6.335, 15.339], [-2.459, 1.809, 15.495], [-3.412, 9.657, 15.423], [-2.493, 4.367, 15.741], [-0.627, 3.043, 16.422], [0.952, 6.3, 16.562], [-7.384, 7.566, 16.682], [-1.847, 8.462, 16.711], [-5.105, 10.773, 16.646], [-4.239, 5.364, 16.821], [-6.868, 4.855, 17.701], [-4.621, 8.043, 17.64], [-3.884, 2.796, 17.986], [-1.678, 5.958, 17.986], [-0.831, 0.601, 17.968], [1.517, 3.757, 18.016], [-1.205, 3.303, 18.87], [1.007, 6.433, 18.875], [-4.531, 5.615, 19.212], [-2.256, 8.739, 19.135], [-6.971, 7.309, 19.108], [-4.718, 10.485, 19.106], [-2.772, 4.382, 20.208], [-0.541, 7.539, 20.166], [0.336, 2.189, 20.183], [2.59, 5.355, 20.176], [-2.356, 1.705, 21.149], [-0.094, 4.872, 21.145], [-8.406, 5.961, 21.366], [-6.153, 9.118, 21.367], [-5.296, 3.771, 21.357], [-3.048, 6.939, 21.367], [-5.726, 6.446, 22.176], [-3.485, 9.616, 22.124], [0.001, 2.425, 22.585], [2.327, 5.537, 22.538], [-2.42, 4.132, 22.652], [-0.273, 7.354, 22.514], [-7.25, 7.524, 23.589], [-4.983, 10.667, 23.601], [-4.206, 5.371, 23.575], [-1.98, 8.557, 23.551], [-6.898, 4.847, 24.681], [-4.589, 8.07, 24.7], [-3.922, 2.723, 24.747], [-1.598, 6.005, 24.792], [-0.841, 0.638, 24.725], [1.412, 3.825, 24.728]]}}, {"contact_face": "(10-11)", "contact_strains_percent": [-3.1, -3.4], "area_angstrom2": 85.4, "formula": "Cd28Er24Se19Si31Te15", "electron_barrier_eV": -0.43, "hole_barrier_eV": 1.53, "interface_energy_J_per_m2": -0.17, "rough_electron_barriers_at_the_semiconductors_upper_and_lower_faces_from_the_field_in_its_middle_eV": [-0.3, -0.55], "k_mesh": [4, 2, 1], "largest_force_eV_per_angstrom": 0.043, "relaxation_settled": true, "thickest_mixed_layer_angstrom": 0.9, "contact_atoms": 55, "contact_atoms_over_3.6_angstrom_from_the_semiconductors": 36, "structure_from_the_learned_potential": {"lattice_angstrom": [[0.0, 6.324, 0.0], [-13.502, 0.0, 0.0], [2.781, 1.768, 36.157]], "species": ["Si", "Si", "Si", "Si", "Er", "Er", "Si", "Si", "Si", "Si", "Er", "Er", "Si", "Er", "Er", "Se", "Er", "Se", "Se", "Te", "Te", "Te", "Cd", "Cd", "Cd", "Se", "Cd", "Se", "Cd", "Se", "Cd", "Cd", "Te", "Cd", "Te", "Cd", "Te", "Se", "Cd", "Se", "Cd", "Se", "Cd", "Cd", "Te", "Cd", "Te", "Cd", "Te", "Se", "Cd", "Se", "Cd", "Se", "Cd", "Cd", "Te", "Cd", "Te", "Cd", "Te", "Se", "Cd", "Se", "Cd", "Se", "Cd", "Cd", "Cd", "Cd", "Te", "Te", "Te", "Se", "Se", "Cd", "Se", "Er", "Er", "Er", "Se", "Si", "Si", "Er", "Er", "Si", "Si", "Si", "Si", "Er", "Er", "Si", "Si", "Si", "Si", "Er", "Er", "Si", "Si", "Er", "Er", "Si", "Si", "Si", "Si", "Er", "Er", "Si", "Si", "Si", "Si", "Er", "Er", "Si", "Si", "Er", "Er"], "cartesian_positions_angstrom": [[-2.579, 4.073, -15.03], [-9.335, 0.83, -14.877], [-2.282, 0.12, -14.709], [-9.031, 3.297, -14.64], [-11.642, 2.33, -14.443], [-4.908, 5.532, -14.155], [-0.64, 3.4, -13.645], [-0.417, 0.998, -13.576], [-7.568, 0.03, -13.532], [-7.111, 3.86, -13.423], [-3.322, 2.29, -12.908], [-10.994, 5.394, -12.877], [-6.16, 1.669, -12.68], [-1.753, 5.423, -11.945], [-8.916, 2.178, -11.793], [-4.332, 4.567, -11.399], [-13.086, 2.283, -11.145], [-12.811, 5.037, -10.662], [-9.054, 4.935, -10.95], [-2.188, 1.563, -9.544], [-6.82, 1.666, -9.234], [-11.044, 1.808, -8.957], [-4.723, 6.106, -9.202], [-8.925, -0.138, -8.657], [-13.306, 0.145, -8.446], [-8.923, 4.637, -6.596], [-11.253, 3.384, -6.632], [-4.498, 4.759, -6.892], [-6.671, 3.123, -6.839], [-0.109, 4.648, -6.654], [-2.393, 3.126, -6.874], [-9.002, 6.213, -4.5], [-11.252, 1.58, -4.5], [-4.501, 6.213, -4.5], [-6.751, 1.58, -4.5], [0.0, 6.213, -4.5], [-2.25, 1.58, -4.5], [-9.002, 4.744, -2.25], [-11.252, 3.273, -2.25], [-4.501, 4.744, -2.25], [-6.751, 3.273, -2.25], [0.0, 4.744, -2.25], [-2.25, 3.273, -2.25], [-9.002, 6.213, 0.0], [-11.252, 1.58, 0.0], [-4.501, 6.213, 0.0], [-6.751, 1.58, 0.0], [0.0, 6.213, 0.0], [-2.25, 1.58, 0.0], [-9.002, 4.744, 2.25], [-11.252, 3.273, 2.25], [-4.501, 4.744, 2.25], [-6.751, 3.273, 2.25], [0.0, 4.744, 2.25], [-2.25, 3.273, 2.25], [-9.002, 6.213, 4.5], [-11.252, 1.58, 4.5], [-4.501, 6.213, 4.5], [-6.751, 1.58, 4.5], [0.0, 6.213, 4.5], [-2.25, 1.58, 4.5], [-8.941, 4.622, 6.569], [-11.234, 3.235, 6.742], [-4.529, 4.745, 6.856], [-6.696, 3.164, 6.851], [-0.017, 4.642, 6.668], [-2.291, 3.212, 6.808], [-8.912, 0.099, 8.408], [-4.771, 0.0, 9.008], [-13.226, 6.037, 8.853], [-2.26, 1.371, 9.066], [-11.216, 1.643, 9.051], [-6.828, 1.901, 9.467], [-9.028, 4.824, 10.529], [-0.32, 4.362, 10.904], [-2.799, 3.338, 11.145], [-4.673, 5.261, 11.551], [-9.384, 1.04, 11.547], [-1.232, 0.46, 12.057], [-7.081, 3.962, 12.288], [-11.993, 0.64, 12.522], [-3.239, 1.966, 13.323], [-9.653, 3.369, 13.432], [-12.41, 4.12, 13.514], [-5.617, 0.684, 13.767], [-8.518, 5.818, 14.07], [-1.412, 2.908, 14.275], [-8.101, 1.93, 14.298], [-1.425, 5.214, 14.479], [-10.81, 0.993, 15.038], [-4.041, 4.066, 15.07], [-6.733, 4.966, 15.437], [-13.438, 1.834, 15.681], [-6.349, 2.631, 15.858], [-13.09, 5.806, 15.913], [-9.256, 3.907, 16.253], [-2.554, 0.824, 16.19], [-12.032, 3.428, 16.687], [-5.303, 0.179, 16.652], [-8.019, 0.736, 17.207], [-1.248, 3.945, 17.321], [-10.897, 5.857, 17.612], [-4.139, 2.696, 17.637], [-10.596, 1.894, 17.84], [-3.821, 5.06, 17.868], [-13.237, 0.944, 18.512], [-6.484, 4.106, 18.463], [-9.105, 5.039, 18.985], [-2.363, 1.862, 19.063], [-8.817, 2.673, 19.229], [-2.06, 5.852, 19.356], [-11.7, 3.923, 19.676], [-4.948, 0.735, 19.661], [-0.94, 3.418, 20.284], [-7.699, 0.266, 20.282], [-10.496, 0.738, 20.51], [-3.735, 3.855, 20.562]]}, "structure_relaxed_in_r2scan": {"lattice_angstrom": [[0.0, 6.324, 0.0], [-13.502, 0.0, 0.0], [2.794, 1.781, 35.924]], "species": ["Si", "Si", "Si", "Si", "Er", "Er", "Si", "Si", "Si", "Si", "Er", "Er", "Si", "Er", "Er", "Se", "Er", "Se", "Se", "Te", "Te", "Te", "Cd", "Cd", "Cd", "Se", "Cd", "Se", "Cd", "Se", "Cd", "Cd", "Te", "Cd", "Te", "Cd", "Te", "Se", "Cd", "Se", "Cd", "Se", "Cd", "Cd", "Te", "Cd", "Te", "Cd", "Te", "Se", "Cd", "Se", "Cd", "Se", "Cd", "Cd", "Te", "Cd", "Te", "Cd", "Te", "Se", "Cd", "Se", "Cd", "Se", "Cd", "Cd", "Cd", "Cd", "Te", "Te", "Te", "Se", "Se", "Cd", "Se", "Er", "Er", "Er", "Se", "Si", "Si", "Er", "Er", "Si", "Si", "Si", "Si", "Er", "Er", "Si", "Si", "Si", "Si", "Er", "Er", "Si", "Si", "Er", "Er", "Si", "Si", "Si", "Si", "Er", "Er", "Si", "Si", "Si", "Si", "Er", "Er", "Si", "Si", "Er", "Er"], "cartesian_positions_angstrom": [[-2.526, 4.091, -14.941], [-9.312, 0.842, -14.802], [-2.258, 0.131, -14.689], [-9.001, 3.312, -14.581], [-11.595, 2.361, -14.398], [-4.87, 5.541, -14.148], [-0.586, 3.36, -13.623], [-0.362, 0.978, -13.535], [-7.5, 0.052, -13.52], [-7.076, 3.908, -13.356], [-3.251, 2.247, -12.929], [-11.119, 5.411, -12.818], [-6.082, 1.668, -12.613], [-1.815, 5.363, -12.066], [-8.886, 2.177, -11.868], [-4.32, 4.52, -11.393], [-13.149, 2.284, -11.122], [-12.961, 5.008, -10.652], [-9.256, 4.848, -10.929], [-2.185, 1.576, -9.446], [-6.818, 1.626, -9.241], [-11.086, 1.751, -8.974], [-4.66, 6.095, -9.25], [-8.924, -0.163, -8.688], [-13.366, 0.106, -8.438], [-8.918, 4.633, -6.584], [-11.234, 3.358, -6.693], [-4.501, 4.772, -6.862], [-6.659, 3.131, -6.867], [-0.09, 4.622, -6.599], [-2.388, 3.141, -6.915], [-9.002, 6.213, -4.5], [-11.252, 1.58, -4.5], [-4.501, 6.213, -4.5], [-6.751, 1.58, -4.5], [0.0, 6.213, -4.5], [-2.25, 1.58, -4.5], [-9.002, 4.744, -2.25], [-11.252, 3.273, -2.25], [-4.501, 4.744, -2.25], [-6.751, 3.273, -2.25], [0.0, 4.744, -2.25], [-2.25, 3.273, -2.25], [-9.002, 6.213, 0.0], [-11.252, 1.58, 0.0], [-4.501, 6.213, 0.0], [-6.751, 1.58, 0.0], [0.0, 6.213, 0.0], [-2.25, 1.58, 0.0], [-9.002, 4.744, 2.25], [-11.252, 3.273, 2.25], [-4.501, 4.744, 2.25], [-6.751, 3.273, 2.25], [0.0, 4.744, 2.25], [-2.25, 3.273, 2.25], [-9.002, 6.213, 4.5], [-11.252, 1.58, 4.5], [-4.501, 6.213, 4.5], [-6.751, 1.58, 4.5], [0.0, 6.213, 4.5], [-2.25, 1.58, 4.5], [-8.949, 4.619, 6.559], [-11.237, 3.217, 6.805], [-4.52, 4.745, 6.837], [-6.7, 3.171, 6.888], [-0.012, 4.646, 6.665], [-2.285, 3.21, 6.86], [-8.878, 0.024, 8.492], [-4.744, -0.028, 9.057], [-13.275, 6.073, 8.878], [-2.268, 1.394, 9.107], [-11.184, 1.61, 9.086], [-6.817, 1.85, 9.428], [-9.011, 4.752, 10.61], [-0.397, 4.414, 10.91], [-2.835, 3.371, 11.26], [-4.776, 5.26, 11.635], [-9.322, 0.953, 11.624], [-1.133, 0.521, 12.144], [-7.158, 4.028, 12.484], [-11.904, 0.47, 12.502], [-3.259, 1.903, 13.346], [-9.767, 3.255, 13.406], [-12.455, 4.133, 13.5], [-5.676, 0.711, 13.765], [-8.473, 5.961, 14.176], [-1.414, 2.893, 14.21], [-8.121, 1.967, 14.317], [-1.441, 5.208, 14.459], [-10.834, 1.01, 15.021], [-4.047, 4.102, 14.995], [-6.708, 5.0, 15.418], [-13.462, 1.828, 15.649], [-6.374, 2.687, 15.823], [-13.107, 5.783, 15.892], [-9.245, 3.922, 16.188], [-2.55, 0.817, 16.147], [-12.041, 3.444, 16.597], [-5.287, 0.228, 16.606], [-8.017, 0.748, 17.116], [-1.275, 3.926, 17.22], [-10.885, 5.881, 17.532], [-4.135, 2.714, 17.523], [-10.575, 1.92, 17.742], [-3.812, 5.077, 17.776], [-13.224, 0.981, 18.423], [-6.467, 4.165, 18.386], [-9.092, 5.063, 18.868], [-2.379, 1.877, 18.934], [-8.803, 2.7, 19.105], [-2.043, 5.855, 19.218], [-11.674, 3.928, 19.556], [-4.928, 0.752, 19.525], [-0.935, 3.404, 20.087], [-7.685, 0.28, 20.15], [-10.484, 0.746, 20.357], [-3.714, 3.872, 20.399]]}}, {"contact_face": "(10-11)", "contact_strains_percent": [-3.1, -3.4], "area_angstrom2": 85.4, "formula": "Cd31Er24Se19Si32Te19", "electron_barrier_eV": 0.24, "hole_barrier_eV": 0.85, "interface_energy_J_per_m2": -0.17, "rough_electron_barriers_at_the_semiconductors_upper_and_lower_faces_from_the_field_in_its_middle_eV": [0.66, -0.17], "k_mesh": [4, 2, 1], "largest_force_eV_per_angstrom": 0.046, "relaxation_settled": true, "thickest_mixed_layer_angstrom": 1.6, "contact_atoms": 56, "contact_atoms_over_3.6_angstrom_from_the_semiconductors": 35, "structure_from_the_learned_potential": {"lattice_angstrom": [[0.0, 6.324, 0.0], [-13.502, 0.0, 0.0], [-1.478, 1.049, 39.439]], "species": ["Si", "Si", "Si", "Si", "Er", "Er", "Si", "Si", "Si", "Si", "Er", "Er", "Si", "Si", "Er", "Er", "Te", "Se", "Er", "Se", "Se", "Te", "Te", "Te", "Cd", "Cd", "Cd", "Se", "Cd", "Se", "Cd", "Se", "Cd", "Cd", "Te", "Cd", "Te", "Cd", "Te", "Se", "Cd", "Se", "Cd", "Se", "Cd", "Cd", "Te", "Cd", "Te", "Cd", "Te", "Se", "Cd", "Se", "Cd", "Se", "Cd", "Cd", "Te", "Cd", "Te", "Cd", "Te", "Se", "Cd", "Se", "Cd", "Se", "Cd", "Cd", "Te", "Cd", "Cd", "Te", "Te", "Cd", "Cd", "Se", "Se", "Te", "Er", "Cd", "Cd", "Te", "Se", "Er", "Te", "Se", "Er", "Si", "Si", "Er", "Er", "Si", "Si", "Si", "Si", "Er", "Er", "Si", "Si", "Si", "Si", "Er", "Er", "Si", "Si", "Er", "Er", "Si", "Si", "Si", "Si", "Er", "Er", "Si", "Si", "Si", "Si", "Er", "Er", "Si", "Si", "Er", "Er"], "cartesian_positions_angstrom": [[-6.347, 4.859, -15.814], [-13.17, 1.679, -15.776], [-6.683, 2.513, -15.449], [-13.486, 5.653, -15.422], [-10.84, 0.273, -15.056], [-4.101, 3.404, -14.851], [-1.406, 2.464, -14.32], [-8.26, 5.506, -14.208], [-1.784, 4.82, -14.152], [-8.358, 1.576, -14.142], [-5.651, 0.34, -13.75], [-12.371, 3.558, -13.67], [-2.964, 1.135, -13.256], [-10.136, 5.228, -12.671], [-0.26, 0.346, -12.607], [-7.288, 3.497, -12.272], [-10.965, 1.406, -12.114], [-4.787, 4.655, -11.948], [-2.288, 3.412, -11.615], [-13.343, 4.492, -10.903], [-9.306, 4.518, -10.67], [-6.787, 1.734, -9.49], [-2.17, 1.504, -9.187], [-11.295, 1.749, -8.829], [-13.274, 6.195, -8.7], [-9.049, 0.153, -8.739], [-4.599, 0.146, -8.814], [-8.91, 4.743, -6.723], [-11.212, 3.368, -6.622], [-4.529, 4.719, -6.844], [-6.746, 3.138, -6.899], [-0.073, 4.648, -6.635], [-2.3, 3.158, -6.831], [-9.002, 6.213, -4.5], [-11.252, 1.58, -4.5], [-4.501, 6.213, -4.5], [-6.751, 1.58, -4.5], [0.0, 6.213, -4.5], [-2.25, 1.58, -4.5], [-9.002, 4.744, -2.25], [-11.252, 3.273, -2.25], [-4.501, 4.744, -2.25], [-6.751, 3.273, -2.25], [0.0, 4.744, -2.25], [-2.25, 3.273, -2.25], [-9.002, 6.213, 0.0], [-11.252, 1.58, 0.0], [-4.501, 6.213, 0.0], [-6.751, 1.58, 0.0], [0.0, 6.213, 0.0], [-2.25, 1.58, 0.0], [-9.002, 4.744, 2.25], [-11.252, 3.273, 2.25], [-4.501, 4.744, 2.25], [-6.751, 3.273, 2.25], [0.0, 4.744, 2.25], [-2.25, 3.273, 2.25], [-9.002, 6.213, 4.5], [-11.252, 1.58, 4.5], [-4.501, 6.213, 4.5], [-6.751, 1.58, 4.5], [0.0, 6.213, 4.5], [-2.25, 1.58, 4.5], [-9.024, 4.751, 6.736], [-11.31, 3.296, 6.708], [-4.435, 4.706, 6.779], [-6.744, 3.353, 6.695], [-0.062, 4.734, 6.696], [-2.188, 3.063, 6.94], [-4.269, 0.022, 8.877], [-6.744, 1.493, 8.835], [-9.123, 6.285, 8.923], [-13.455, -0.094, 9.001], [-11.254, 1.742, 9.003], [-2.131, 1.658, 9.4], [-12.358, 4.113, 10.394], [-7.316, 3.316, 10.736], [-9.289, 4.986, 11.289], [-5.327, 5.111, 11.384], [-12.829, 1.923, 12.438], [-7.333, 5.349, 13.35], [-10.358, 1.487, 13.487], [-3.966, 4.55, 13.483], [-7.618, 2.102, 13.501], [-1.385, 5.264, 13.725], [-12.294, 4.387, 14.236], [-3.551, 1.932, 14.684], [-9.713, 5.418, 14.96], [-0.698, 1.332, 15.159], [-5.274, 4.844, 15.841], [-11.497, 2.163, 16.061], [-2.262, 4.479, 16.332], [-8.812, 1.466, 16.411], [-12.614, 5.922, 16.75], [-6.066, 2.718, 16.851], [-13.108, 3.524, 16.967], [-6.33, 0.284, 17.0], [-10.376, 4.465, 17.652], [-3.665, 1.255, 17.676], [-0.987, 0.323, 18.0], [-7.763, 3.572, 18.183], [-1.336, 2.679, 18.433], [-8.078, 5.938, 18.528], [-11.936, 1.492, 18.853], [-5.19, 4.65, 18.895], [-9.154, 2.011, 19.358], [-2.429, 5.17, 19.278], [-13.204, 4.639, 19.847], [-6.421, 1.496, 19.9], [-10.302, 5.879, 20.242], [-3.548, 2.716, 20.234], [-10.626, 3.528, 20.491], [-3.876, 0.354, 20.512], [-7.972, 4.451, 21.081], [-1.224, 1.278, 21.047], [-12.086, 0.35, 21.622], [-5.31, 3.534, 21.675], [-12.396, 2.719, 21.869], [-5.668, 5.874, 21.978], [-9.51, 1.485, 22.324], [-2.753, 4.658, 22.282], [-6.764, 2.038, 22.819], [-0.006, 5.145, 22.848], [-10.734, 4.631, 23.24], [-4.009, 1.503, 23.284]]}, "structure_relaxed_in_r2scan": {"lattice_angstrom": [[0.0, 6.324, 0.0], [-13.502, 0.0, 0.0], [-1.48, 1.05, 39.236]], "species": ["Si", "Si", "Si", "Si", "Er", "Er", "Si", "Si", "Si", "Si", "Er", "Er", "Si", "Si", "Er", "Er", "Te", "Se", "Er", "Se", "Se", "Te", "Te", "Te", "Cd", "Cd", "Cd", "Se", "Cd", "Se", "Cd", "Se", "Cd", "Cd", "Te", "Cd", "Te", "Cd", "Te", "Se", "Cd", "Se", "Cd", "Se", "Cd", "Cd", "Te", "Cd", "Te", "Cd", "Te", "Se", "Cd", "Se", "Cd", "Se", "Cd", "Cd", "Te", "Cd", "Te", "Cd", "Te", "Se", "Cd", "Se", "Cd", "Se", "Cd", "Cd", "Te", "Cd", "Cd", "Te", "Te", "Cd", "Cd", "Se", "Se", "Te", "Er", "Cd", "Cd", "Te", "Se", "Er", "Te", "Se", "Er", "Si", "Si", "Er", "Er", "Si", "Si", "Si", "Si", "Er", "Er", "Si", "Si", "Si", "Si", "Er", "Er", "Si", "Si", "Er", "Er", "Si", "Si", "Si", "Si", "Er", "Er", "Si", "Si", "Si", "Si", "Er", "Er", "Si", "Si", "Er", "Er"], "cartesian_positions_angstrom": [[-6.386, 4.855, -15.694], [-13.171, 1.666, -15.718], [-6.694, 2.497, -15.347], [-13.483, 5.639, -15.384], [-10.874, 0.186, -14.988], [-4.115, 3.39, -14.821], [-1.418, 2.429, -14.271], [-8.253, 5.539, -14.17], [-1.767, 4.744, -14.183], [-8.402, 1.577, -14.075], [-5.687, 0.36, -13.687], [-12.436, 3.552, -13.644], [-3.025, 1.174, -13.207], [-10.165, 5.15, -12.617], [-0.338, 0.304, -12.664], [-7.176, 3.53, -12.357], [-11.048, 1.337, -12.133], [-4.75, 4.708, -11.854], [-2.302, 3.404, -11.625], [-13.38, 4.51, -10.929], [-9.179, 4.475, -10.677], [-6.749, 1.751, -9.48], [-2.17, 1.516, -9.211], [-11.274, 1.729, -8.835], [-13.283, 6.187, -8.73], [-9.003, 0.157, -8.766], [-4.589, 0.116, -8.833], [-8.898, 4.755, -6.723], [-11.194, 3.372, -6.638], [-4.51, 4.717, -6.831], [-6.741, 3.148, -6.905], [-0.059, 4.651, -6.636], [-2.276, 3.16, -6.845], [-9.002, 6.213, -4.5], [-11.252, 1.58, -4.5], [-4.501, 6.213, -4.5], [-6.751, 1.58, -4.5], [0.0, 6.213, -4.5], [-2.25, 1.58, -4.5], [-9.002, 4.744, -2.25], [-11.252, 3.273, -2.25], [-4.501, 4.744, -2.25], [-6.751, 3.273, -2.25], [0.0, 4.744, -2.25], [-2.25, 3.273, -2.25], [-9.002, 6.213, 0.0], [-11.252, 1.58, 0.0], [-4.501, 6.213, 0.0], [-6.751, 1.58, 0.0], [0.0, 6.213, 0.0], [-2.25, 1.58, 0.0], [-9.002, 4.744, 2.25], [-11.252, 3.273, 2.25], [-4.501, 4.744, 2.25], [-6.751, 3.273, 2.25], [0.0, 4.744, 2.25], [-2.25, 3.273, 2.25], [-9.002, 6.213, 4.5], [-11.252, 1.58, 4.5], [-4.501, 6.213, 4.5], [-6.751, 1.58, 4.5], [0.0, 6.213, 4.5], [-2.25, 1.58, 4.5], [-9.019, 4.748, 6.717], [-11.324, 3.304, 6.725], [-4.426, 4.693, 6.759], [-6.744, 3.362, 6.7], [-0.057, 4.754, 6.701], [-2.159, 3.072, 6.946], [-4.263, 0.039, 8.814], [-6.731, 1.488, 8.828], [-9.131, 6.3, 8.893], [-13.424, -0.102, 9.046], [-11.24, 1.782, 9.038], [-2.132, 1.652, 9.39], [-12.274, 4.19, 10.497], [-7.22, 3.306, 10.761], [-9.242, 4.961, 11.245], [-5.338, 5.158, 11.478], [-12.908, 1.989, 12.544], [-7.429, 5.348, 13.308], [-10.421, 1.46, 13.534], [-3.952, 4.585, 13.558], [-7.662, 2.088, 13.526], [-1.372, 5.316, 13.832], [-12.329, 4.369, 14.33], [-3.493, 1.957, 14.757], [-9.749, 5.43, 14.945], [-0.65, 1.294, 15.274], [-5.202, 4.882, 15.912], [-11.439, 2.208, 16.116], [-2.225, 4.474, 16.39], [-8.803, 1.442, 16.424], [-12.697, 5.804, 16.887], [-6.017, 2.725, 16.887], [-13.12, 3.468, 17.001], [-6.34, 0.303, 17.003], [-10.373, 4.461, 17.656], [-3.651, 1.193, 17.68], [-1.032, 0.311, 18.046], [-7.775, 3.568, 18.133], [-1.348, 2.662, 18.447], [-8.088, 5.942, 18.511], [-11.96, 1.488, 18.863], [-5.214, 4.682, 18.93], [-9.135, 2.0, 19.342], [-2.45, 5.161, 19.304], [-13.206, 4.625, 19.802], [-6.4, 1.528, 19.83], [-10.298, 5.865, 20.201], [-3.545, 2.711, 20.179], [-10.636, 3.51, 20.436], [-3.886, 0.362, 20.473], [-7.979, 4.414, 21.042], [-1.229, 1.229, 20.991], [-12.094, 0.332, 21.539], [-5.312, 3.526, 21.599], [-12.415, 2.707, 21.8], [-5.67, 5.877, 21.859], [-9.538, 1.493, 22.266], [-2.778, 4.653, 22.202], [-6.783, 2.031, 22.712], [-0.009, 5.128, 22.731], [-10.747, 4.624, 23.137], [-4.009, 1.505, 23.157]]}}], "notes_on_the_results": {"notes": ["in cells 1, 2 and 3 the two interfaces together are rich in the semiconductor's anions, as the search could choose among a face's endings and add atoms; a real contact with fewer to draw on could have another barrier", "at electron barriers under 0.14 eV the Fermi level is inside r²SCAN's own conduction band, whose electrons may hold the barrier up", "in 1 of its 3 cells the two crystals have mixed, so the interface isn't abrupt: the barrier there is that of the mixed layer found, and not of the contact's own crystal and face, and the interface energy includes the heat of that reaction, as far as this thin cell and short search let it go", "the search could add or remove atoms at the chemical potentials given, as if from a reservoir, and the interface energy includes what that gained; had the two crystals been their only source, with pure elements left over or the alloy's proportions shifted, the same cells would give 0.45 J/m², or less if those elements reacted in turn"]}, "run_times": ["structure search with the learned potential PET-MAD, 3 runs (117 to 136 atoms): 754 to 1,344 s each on 16 vCPUs (AMD EPYC).", "r²SCAN relaxation in our DFT code, 3 runs (117 to 136 atoms): 235 to 379 s each on 16 vCPUs (AMD EPYC, Intel Xeon).", "r²SCAN single point in our DFT code (136 atoms): 668 s on 16 vCPUs (AMD EPYC).", "r²SCAN single point in our DFT code, 2 runs (117 to 125 atoms): 140 to 150 s each on 16 vCPUs (AMD EPYC)."]}